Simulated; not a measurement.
{"formula": "Pd8GaSb2", "space_group": "C2/m", "property": "electric field gradients and quadrupole couplings", "method": {"name": "r²SCAN", "program": "our DFT code", "known_error": "In our tests on 74 crystals, 83 quadrupole couplings of various elements lay typically 10% from the measured ones, and within 25% four times in five, though small ones can be far off."}, "notes": ["The gradients are for atoms at rest. Vzz is the tensor's principal value of largest size. A coupling is the size of eQVzz/h, for the isotope's tabulated quadrupole moment Q (Stone, IAEA, INDC(NDS)-0833, 2021). A site's number counts its element's sites in the structure's order.", "Spin–orbit coupling is left out, which can move the gradients at and beside Sb. In our tests it moved some heavy elements' by next to nothing, and Bi's in Bi₂Se₃ by over half."], "caution": "Some of these results are doubtful; see the notes after them.", "values": {"sites": {"Pd1": {"Vzz_1e21_V_per_m2": -2.83, "asymmetry": 0.58, "isotope": "105Pd", "quadrupole_coupling_size_MHz": 45.2, "highest_NQR_line_MHz": 12.8}, "Pd2": {"Vzz_1e21_V_per_m2": 2.02, "asymmetry": 0.11, "isotope": "105Pd", "quadrupole_coupling_size_MHz": 32.3, "highest_NQR_line_MHz": 9.66}, "Pd3": {"Vzz_1e21_V_per_m2": -2.27, "asymmetry": 0.63, "isotope": "105Pd", "quadrupole_coupling_size_MHz": 36.2, "highest_NQR_line_MHz": 10.2}, "Pd4": {"Vzz_1e21_V_per_m2": 4.53, "asymmetry": 0.26, "isotope": "105Pd", "quadrupole_coupling_size_MHz": 72.2, "highest_NQR_line_MHz": 21.4}, "Ga": {"Vzz_1e21_V_per_m2": -4.54, "asymmetry": 0.97, "isotope": "69Ga", "quadrupole_coupling_size_MHz": 18.8, "highest_NQR_line_MHz": 10.8}, "Sb": {"Vzz_1e21_V_per_m2": 5.35, "asymmetry": 0.3, "Vzz_axis": "along a", "isotope": "121Sb", "quadrupole_coupling_size_MHz": 70.2, "highest_NQR_line_MHz": 20.7}}}, "structure": {"cell": {"a": 14.265, "b": 4.268, "c": 6.418, "beta": 113.1}, "sites": [["Pd", "4i", 0.0893, 0, 0.4343], ["Pd", "4i", 0.1672, 0, 0.9377], ["Pd", "4i", 0.3156, 0, 0.7375], ["Pd", "4i", 0.474, 0, 0.1953], ["Ga", "2a", 0, 0, 0], ["Sb", "4i", 0.323, 0, 0.3297]], "relaxed_in": "r²SCAN", "starting_structure": "a calculated one from the Alexandria database"}, "ground_state": {"method": "r²SCAN", "program": "our DFT code", "energy_above_hull_meV_per_atom": 37, "magnetic_order": "none"}, "notes_on_the_results": {"notes": ["At Sb, a coarser mesh of k-points changes the gradient by 6%.", "By Löwdin's projections, Sb's p orbital along the axis of Vzz holds 1.05 electrons, and the two across it 1.11 each on average. These counts move charge from anions to cations, so they compare only between sites with like neighbours, and to about 0.03 electron. In our tests an imbalance of under 0.2 electron followed the gradient poorly.", "The gradient at Pd1, Pd2, Pd3 and Pd4 is what is left of large parts that cancel. In our repeats of gradients over 0.3 × 10²¹ V/m² that passed our other checks, our DFT code's and VASP's sizes differed by over a quarter at 3 of 36 sites of Pd and 12 of 55 of Pt.", "At Pd1, Pd2, Pd3, Pd4 and Ga, a coarser mesh of k-points may change the gradient by up to a quarter, or by 0.04 × 10²¹ V/m² where it is small.", "Where the asymmetry is near 1, Vzz's sign and axis say little."]}, "run_times": {"this_property": ["Our DFT code, r²SCAN single point with electric field gradients, 2 runs (11 atoms): 20 s (512 k-points) and 54 s (1,080 k-points) on 16 vCPUs (Intel Xeon).", "Our DFT code, r²SCAN single point (11 atoms, 512 k-points): 27 s on 16 vCPUs (Intel Xeon).", "Together these used 27 vCPU-minutes."]}}